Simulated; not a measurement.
{"formula": "HoPS", "space_group": "Pnma", "property": "electric field gradients and quadrupole couplings", "method": {"name": "r²SCAN", "program": "our DFT code", "known_error": "In our tests on 74 crystals, 83 quadrupole couplings of various elements lay typically 10% from the measured ones, and within 25% four times in five, though small ones can be far off."}, "notes": ["The gradients are for atoms at rest. Vzz is the tensor's principal value of largest size. A coupling is the size of eQVzz/h, for the isotope's tabulated quadrupole moment Q (Stone, IAEA, INDC(NDS)-0833, 2021). A site's number counts its element's sites in the structure's order.", "Any hyperfine field from the 4f moments of Ho is left out.", "The remaining notes are on the crystal's structure and ground state.", "Ho is calculated as trivalent, with its 4f electrons held in the core, so their moment and levels are left out. Its PAW file is pslibrary's, regenerated with an added f projector that was set by agreement with VASP."], "caution": "The crystal's structure or ground state is in some doubt; see the notes after the results.", "structure": {"cell": {"a": 5.332, "b": 5.298, "c": 16.621}, "sites": [["Ho", "4c", 0.0126, 0.25, 0.1465], ["Ho", "4c", 0.4853, 0.25, 0.8619], ["P", "8d", 0.2066, 0.5372, 0.9973], ["S", "4c", 0.0091, 0.25, 0.3158], ["S", "4c", 0.4866, 0.25, 0.689]], "relaxed_in": "r²SCAN", "starting_structure": "a calculated one from the Materials Project"}, "values": {"sites": {"Ho1": {"Vzz_1e21_V_per_m2": null}, "Ho2": {"Vzz_1e21_V_per_m2": null}, "P": {"Vzz_1e21_V_per_m2": -11.3, "asymmetry": 0.57}, "S1": {"Vzz_1e21_V_per_m2": -2.23, "asymmetry": 0.14, "Vzz_axis": "along c (towards a neighbouring Ho)", "isotope": "33S", "quadrupole_coupling_size_MHz": 3.75, "highest_NQR_line_MHz": 1.88}, "S2": {"Vzz_1e21_V_per_m2": -1.96, "asymmetry": 0.62, "Vzz_axis": "towards a neighbouring Ho", "isotope": "33S", "quadrupole_coupling_size_MHz": 3.28, "highest_NQR_line_MHz": 1.74}}}, "ground_state": {"method": "r²SCAN", "program": "our DFT code", "energy_above_hull_meV_per_atom": 0, "magnetic_order_without_4f_moments": "none"}, "notes_on_the_results": {"notes": ["In 10²¹ V/m², Vzz comes out as +7.21 (asymmetry 0.16) at Ho1 and +6.91 (asymmetry 0.44) at Ho2. That isn't given as a value, since the 4f electrons are frozen as a round shell, which leaves out their own gradient.", "By Löwdin's projections, S1's p orbital along the axis of Vzz holds 1.62 electrons, and the two across it 1.56 each on average; S2's p orbital along the axis of Vzz holds 1.62 electrons, and the two across it 1.56 each on average. These counts move charge from anions to cations, so they compare only between sites with like neighbours, and to about 0.03 electron. In our tests an imbalance of under 0.2 electron followed the gradient poorly.", "The remaining notes are on the crystal's structure and ground state.", "In r²SCAN, a gap as narrow as this crystal's is often half the real one, or less."]}, "run_times": {"this_property": ["Our DFT code, r²SCAN single point with electric field gradients (24 atoms, 100 k-points): 9 s on 16 vCPUs (AMD EPYC).", "Our DFT code, r²SCAN single point (24 atoms, 100 k-points): 16 s on 16 vCPUs (AMD EPYC).", "Together these used 6.7 vCPU-minutes."]}}